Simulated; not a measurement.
{"property": "core-level binding energies and their shifts (XPS)", "surface": "bare Rh(111)", "species": "SiMe3Cl (chlorotrimethylsilane), adsorbed whole. Its Cl is bonded to 1 Rh of the surface.", "structure_from": "r²SCAN+rVV10 in our DFT code relaxed it, after a search with a learned potential. It's the lowest structure found in which the adsorbate stays whole, but the search also met a lower product of a reaction. In that functional it lies at -0.89 eV from the clean slab and the free adsorbate.", "series": ["Core levels after adsorption of trimethylsilyl compounds, Me3SiX, on bare Rh(111), changing the group X", "Core levels after adsorption of the methylchlorosilanes on bare Rh(111), changing the number of Cl", "Core levels after adsorption of SiMe3Cl on the close-packed faces of bare metals, changing the metal"], "slab": "The slab was cut from the bulk crystal, with 4 atomic layers. The lowest 2 are held at the bulk's places. Here its cell has 64 Rh, Si, 3 C, 9 H and Cl in all, on 0.99 nm², which makes 1.01 of the added species per nm².", "definition": "A binding energy is the energy that takes one electron out of that atom's core shell, with the other electrons relaxed and the nuclei held, as in the main line of an X-ray photoelectron spectrum (XPS). It counts from the Fermi level. For a shift from a gas, the clean face's work function is added. A shift is this line less the other, so that a positive one is a higher binding energy. Its initial-state part is the change in the depth of the shell's Kohn–Sham level without a hole, and its final-state part is the rest, which is negative where the hole is better screened. Satellites, multiplets and vibrations are left out.", "method": "Plane-wave PAW DFT in VASP 6.6.1, in r²SCAN, RPBE and PBEsol, all on that one structure, with a cutoff of 450 eV, real-space projectors, Gaussian smearing of 0.15 eV, a Γ-centred 3×3 mesh, and the Coulomb kernel cut off across the vacuum. The PAW files are Rh, Si_GW, C, H and Cl_GW. Each energy is the difference of two self-consistent total energies, with and without the hole (ΔSCF). The hole is spherical and has no spin, and the rest of the core is frozen. The runs have no spin. The electron goes to the Fermi level. Our own classical correction, for a charge and its mirror image with the calculated dipole, takes out the repulsion of the hole's periodic images. Charges are Bader's, from critic2, and count the hole's own. They're only a rough guide to a shift, since a hole makes its atom's basin swell, and the border between two atoms of one element moves easily. So a species' gain of Bader electrons overstates what the hole draws from the slab, most of all where its atom is bonded to the surface. A bond here is a distance within about 0.4 Å of the sum of two covalent radii.", "scale": "The calculation gives only differences, so each functional is made to match one measured line of each element, which no shift depends on: Si 2p3/2 at 107.1 eV in SiH4 gas (our estimate from the 107.3 eV that Ozaki et al., 2016 give for Si 2p, which we take for the doublet's centre); Cl 2p3/2 at 207.39 eV in HCl gas (as given by Beach, 1985); C 1s at 290.84 eV in CH4 gas (as given by Wang and Chong, 2025); Rh 3d5/2 at 307.2 eV from the Fermi level in rhodium (as given by the X-Ray Data Booklet).", "known_errors": "Our lab check was on faces of metals, clean and with atoms or small molecules. r²SCAN missed 19 measured shifts of the substrate's own top atoms by 0.07 eV on average, or 20% of their mean size (RPBE by 0.06 eV and PBEsol by 0.06 eV), and by 0.1 at most, and had the right sign in 15 of the 15 of 0.2 eV or more. It missed 34 binding energies by 0.20 eV on average, or 0.05% (RPBE by 0.26 eV and PBEsol by 0.27 eV), and by 0.7 at most. In a change of those from one species or surface to another it missed by 0.29 eV, or 23% of the changes' mean size. That met our own marks. It had no case like this one, with such a species on this sort of substrate, so these values' errors may be larger. On the molecules by which we chose the PAW files, r²SCAN's shifts differed on average from those of all-electron PySCF, whose whole core relaxes, by 0.18 eV for Si (7%; 6 molecules; 0.11 eV in the final-state part alone), 0.09 eV for Cl (3%; 7 molecules; 0.03 eV in the final-state part alone) and 0.05 eV for C (1%; 10 molecules; 0.03 eV in the final-state part alone). No all-electron calculation has tested the frozen core of Rh. In tests on Al, Cu or Ru, a line moved by 0.02 eV on average and 0.07 at most with the holes twice as far apart, at the same coverage (6 holes, in PBEsol); by 0.01 eV on average and 0.02 at most with a finer k-mesh (6 holes, in PBEsol); by 0.04 eV on average and 0.14 at most with a cutoff of 600 eV and exact projectors (6 holes, in r²SCAN). At the top of a tall species the holes' distance moved one by 0.11 eV. No thicker slab of a metal was tested. No shift of a surface species from a free molecule was checked against measurements, and such a one also has the error of the face's vacuum level. The lines are for this coverage, and include the field of the species in the other cells. In three PBEsol tests outside metals, a quarter of the coverage moved a line by 0.14 to 0.37 eV, or 14 to 27% of the species' change to the vacuum level. A line also depends on its structure: bonds 0.02 Å shorter moved one molecule's Hf 4f by 0.22 eV.", "substrate": {"about": "Its own lines are of a hole in a supercell of 64 atoms of the bulk crystal, at the slab's calculated lattice. The scales' crystals have lattices of their own, so even a pure metal's line can differ a little from the one that sets its scale.", "binding_energy_eV": {"Rh 3d5/2": {"r²SCAN": 307.22, "RPBE": 307.22, "PBEsol": 307.22}}, "clean_face's_work_function_eV": {"r²SCAN": 5.14, "RPBE": 4.97, "PBEsol": 5.29}, "work_function_with_the_species_in_r²SCAN_eV": 3.93}, "lines": [{"line": "Si 2p3/2", "atom": "Si1", "which_is": "Si in SiMe3Cl, bonded to 3 C and Cl", "atoms_like_it_with_itself": 1, "bond_lengths_ang": {"C": [1.85, 1.85, 1.86], "Cl": [2.14]}, "height_over_the_clean_face's_outermost_heavy_atom_ang": 3.8, "binding_energy_eV": {"r²SCAN": 101.24, "RPBE": 101.12, "PBEsol": 101.01}, "shifts": [{"from": "free SiMe3Cl's Si bonded to 3 C and Cl", "eV": {"r²SCAN": -0.54, "RPBE": -0.72, "PBEsol": -0.6}, "initial-state_part_in_r²SCAN_eV": 1.33, "final-state_part_in_r²SCAN_eV": -1.87}], "in_r²SCAN": {"bader_charge_without_and_with_the_hole_e": [2.78, 1.83], "species'_gain_of_bader_electrons_with_the_hole": 0.48, "correction_for_the_hole's_images_already_included_eV": -0.12}}, {"line": "Cl 2p3/2", "atom": "Cl2", "which_is": "Cl in SiMe3Cl, bonded to Si, and to Rh of the surface", "atoms_like_it_with_itself": 1, "bond_lengths_ang": {"Si": [2.14], "surface Rh": [2.49]}, "height_over_the_clean_face's_outermost_heavy_atom_ang": 2.6, "binding_energy_eV": {"r²SCAN": 199.62, "RPBE": 199.58, "PBEsol": 199.48}, "shifts": [{"from": "free SiMe3Cl's Cl bonded to Si", "eV": {"r²SCAN": -0.56, "RPBE": -0.71, "PBEsol": -0.55}, "initial-state_part_in_r²SCAN_eV": 2.0, "final-state_part_in_r²SCAN_eV": -2.56}], "in_r²SCAN": {"bader_charge_without_and_with_the_hole_e": [-0.71, -0.11], "species'_gain_of_bader_electrons_with_the_hole": 0.37, "correction_for_the_hole's_images_already_included_eV": -0.06}}, {"line": "C 1s", "atom": "C3", "which_is": "C in SiMe3Cl, bonded to 3 H and Si", "atoms_like_it_with_itself": 3, "bond_lengths_ang": {"H": [1.09, 1.09, 1.1], "Si": [1.85]}, "height_over_the_clean_face's_outermost_heavy_atom_ang": 3.4, "doubt": "With a hole in every cell the work function is under 2 eV, so the species probably draws too many electrons. In one such test, putting the holes twice as far apart cut those by 30%, and the line by 0.11 eV.", "binding_energy_eV": {"r²SCAN": 284.08, "RPBE": 284.11, "PBEsol": 283.97}, "shifts": [{"from": "free SiMe3Cl's C bonded to 3 H and Si", "eV": {"r²SCAN": -0.93, "RPBE": -1.03, "PBEsol": -0.94}, "initial-state_part_in_r²SCAN_eV": 1.11, "final-state_part_in_r²SCAN_eV": -2.04}], "in_r²SCAN": {"bader_charge_without_and_with_the_hole_e": [-0.78, -1.46], "species'_gain_of_bader_electrons_with_the_hole": 0.35, "range_of_the_like_atoms'_initial-state_shifts_from_this_one_eV": [0.0, 0.15], "correction_for_the_hole's_images_already_included_eV": -0.16}}, {"line": "Rh 3d5/2", "atom": "Rh4", "which_is": "surface Rh bonded to 9 Rh, and to Cl of the species", "atoms_like_it_with_itself": 1, "bond_lengths_ang": {"Rh": "2.69 to 2.71", "species Cl": [2.49]}, "height_over_the_clean_face's_outermost_heavy_atom_ang": 0.1, "binding_energy_eV": {"r²SCAN": 306.92, "RPBE": 306.9, "PBEsol": 306.92}, "shifts": [{"from": "the substrate's own line", "eV": {"r²SCAN": -0.3, "RPBE": -0.32, "PBEsol": -0.3}, "initial-state_part_in_r²SCAN_eV": -0.38, "final-state_part_in_r²SCAN_eV": 0.08}], "in_r²SCAN": {"bader_charge_without_and_with_the_hole_e": [0.04, -0.07], "correction_for_the_hole's_images_already_included_eV": 0.0}}], "agreement_of_the_functionals": {"shifts_whose_sign_they_agree_on": 4, "shifts_whose_sign_they_disagree_on": 0, "their_mean_span": "0.11 eV, or 19% of the shifts' mean size"}, "clean_face's_top_atoms'_binding_energies_in_r²SCAN_eV": ["Rh bonded to 9 Rh, 0.0 Å deep: 306.79", "Rh bonded to 12 Rh, 2.2 Å deep: 307.41"], "structure": {"about": "In Å, with z along the outward normal. The atoms with lines are numbered, and the rest of the species and the slab's nearest atoms follow.", "cell_ang": [[10.714, 0.0, 0.0], [-5.357, 9.279, 0.0], [0.0, 0.0, 23.0]], "atoms": ["Si1 0.00 0.00 0.00", "Cl2 1.51 0.89 -1.23", "C3 -1.60 0.86 -0.37", "Rh4 1.25 0.72 -3.70", "H -2.37 0.53 0.34", "H -1.51 1.94 -0.30", "H -1.97 0.61 -1.37", "C 0.62 0.37 1.71", "H -0.07 -0.04 2.45", "H 1.60 -0.09 1.88", "H 0.71 1.44 1.88", "C -0.03 -1.81 -0.37", "H 0.97 -2.26 -0.31", "H -0.69 -2.33 0.34", "H -0.42 -2.01 -1.38", "Rh -1.45 0.73 -3.79", "Rh -0.10 -1.61 -3.79", "Rh -0.08 1.49 -5.92", "Rh 1.25 -0.81 -5.92", "Rh -0.10 3.06 -3.79", "Rh 2.60 -1.61 -3.79", "Rh 3.95 0.73 -3.79", "Rh 2.59 3.06 -3.80", "Rh 2.59 1.50 -5.93", "Rh 6.60 0.73 -3.79", "Rh 3.92 5.36 -3.79", "Rh -2.78 -1.60 -3.79", "Rh 1.25 -3.92 -3.79", "Rh 2.58 -6.23 -3.79"]}, "run_times": ["the ground state of a slab in VASP, in PBEsol and then RPBE and then r²SCAN (78 atoms): 1,563 s on 16 vCPUs (AMD EPYC).", "a core hole of a slab in VASP, in PBEsol and then RPBE and then r²SCAN, 4 runs (78 atoms): 1,426 to 2,044 s each on 16 vCPUs (AMD EPYC, Intel Xeon)."]}